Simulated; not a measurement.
{"formula": "Sr4In3Ge", "space_group": "Pmm2", "property": "plasma frequency and Fermi velocity", "method": {"name": "r²SCAN", "program": "The DFT code and BoltzTraP2 26.3.1", "known_error": "In our tests on 28 metals, its plasma frequencies missed the measured ones by 13% in the median and were mostly too high, most of all in the magnets Fe and FeSn, at 1.7 and 2.6 times the measured."}, "notes": ["BoltzTraP2 interpolated the bands from 3200 irreducible k-points. The sums over the Fermi surface are at 300 K, without spin–orbit coupling. The plasma frequency is Drude's, unscreened. All electrons are taken to have one mean free path λ, which isn't calculated. Correlations that make electrons heavier are left out.", "These are the figures of the magnetic order that is given, and can change much with that order."], "caution": "Some of these results are doubtful; see the notes after them.", "structure": {"cell": {"a": 4.679, "b": 4.73, "c": 12.388}, "sites": [["Sr", "1a", 0, 0, 0], ["Sr", "1b", 0, 0.5, 0.4899], ["Sr", "1c", 0.5, 0, 0.2658], ["Sr", "1d", 0.5, 0.5, 0.7905], ["In", "1a", 0, 0, 0.7106], ["In", "1b", 0, 0.5, 0.201], ["In", "1c", 0.5, 0, 0.5641], ["Ge", "1d", 0.5, 0.5, 0.0638]], "relaxed_in": "r²SCAN", "starting_structure": "a calculated one from the Alexandria database"}, "values": {"plasma_frequency_eV": 1.39, "rms_fermi_velocity_1e5_m_per_s": 3.03, "resistivity_times_mean_free_path_1e-16_ohm_m2": 89.2, "lowest_plasma_frequency_eV": 0.48, "highest_plasma_frequency_eV": 1.93, "resistivity_times_mean_free_path_along_best_axis_1e-16_ohm_m2": 50.1, "resistivity_times_mean_free_path_along_worst_axis_1e-16_ohm_m2": 421}, "ground_state": {"method": "r²SCAN", "program": "dft", "energy_above_hull_meV_per_atom": 22, "magnetic_order": "antiferromagnetic"}, "notes_on_the_results": {"notes": ["The plasma frequency is 1.93 eV along b, 1.35 along a and 0.48 along c, with a root mean square of 1.39. On their own k-mesh, these sums have 0.28 states per eV and atom at the Fermi level.", "The resistivity times λ is 50.1 × 10⁻¹⁶ Ω m² along b, 88.6 along a and 421 along c, with a harmonic mean of 89.2.", "In this method it has few carriers, whose number rests on a slight overlap of the bands, so these figures are only rough.", "The remaining notes are on the crystal's structure and ground state.", "Only some starts reach its moments, and DFT often gives such a metal moments that the real one lacks, so this one's may not be real."]}, "run_times": {"this_property": ["r²SCAN single point with band energies, 15 runs (16 atoms, 168 k-points, spin-polarised): from 53 s (bands at 36 k-points) to 4.1 min (bands at 800 k-points) on 16 vCPUs (AMD EPYC), summing to 39 min.", "BoltzTraP2, band interpolation and Boltzmann transport, 5 runs (16 atoms, 18 bands): from 4 s (36 irreducible k-points) to 16 s (1,210 irreducible k-points) on 4 vCPUs (AMD EPYC), summing to 33 s.", "BoltzTraP2, band interpolation and Boltzmann transport (16 atoms, 18 bands, 3,200 irreducible k-points): 39 s on 32 vCPUs (Intel Xeon).", "Together these used 11 vCPU-hours."]}}